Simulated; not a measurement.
{"formula": "La2O3", "space_group": "Ia-3", "property": "relaxed structure and ground state", "method": {"name": "HSEsol", "program": "dft", "in_general": "The crystal is relaxed with density functional theory in a plane-wave PAW code, using HSEsol, a hybrid of PBEsol with a quarter of exact exchange at short range, with spin. DFT starts from a learned potential's guess (PET-MAD or PET-OMat) where that lies near the starting structure, and from the starting structure too where the guess goes far. A few collinear magnetic orders are tried wherever a moment survives, and the relaxation keeps the starting symmetry unless such an order lowers it. All this is at 0 K, for perfectly ordered crystals, without zero-point energy, spin–orbit coupling, a Hubbard U or long-range dispersion forces. Here r²SCAN relaxes each crystal first and searches its magnetic orders. HSEsol then relaxes it again on a coarser k-mesh, and its energy is corrected to the usual mesh by the change that r²SCAN shows between the two. In HSE06, where we tested it, that leaves an error of about 2 meV per atom in an insulator, and up to 20 in a metal. Where both functionals give a crystal no moments and a gap of over 0.15 eV, and r²SCAN shows that the coarser mesh displaces its structure, that is corrected in the same way.", "caveats": ["HSEsol keeps HSE06's screening length, which HSE06's authors chose partly by its agreement with 13 solids' measured band gaps, and this crystal may have been among them."]}, "values": {"volume_Å3_per_atom": 17.87, "density_g_per_cm3": 6.06, "formation_energy_eV_per_atom": -3.59, "band_gap_eV": 4.84, "least_direct_gap_eV": 5.01, "magnetic_order": "none"}, "structure": {"cell": {"a": 11.264}, "sites": [["La", "8a", 0, 0, 0], ["La", "24d", 0.279, 0, 0.25], ["O", "48e", 0.1023, 0.1391, 0.6285]], "relaxed_in": "HSEsol", "starting_structure": "a calculated one from the Materials Project", "before_relaxation": {"space_group": "Ia-3", "cell": {"a": 11.36}, "sites": [["La", "8a", 0, 0, 0], ["La", "24d", 0.2785, 0, 0.25], ["O", "48e", 0.1021, 0.1395, 0.6283]]}}, "measured": ["Measured at an unlisted temperature: a = 11.420 Å (Bommer, Zeitschrift für anorganische und allgemeine Chemie 241, 273, 1939; COD 1537842). Cells that old were often given in kX units, and so may be 0.2% too short. The relaxed volume is 4.0% smaller. Only the cell is compared, since that entry's coordinates are uncertain."], "notes_on_the_results": {"notes": ["Relaxed La₂O₃: space group Ia-3, 40 atoms in the primitive cell, 17.87 Å³ per atom, 6.06 g/cm³", "Neighbours: La1 has 6 O at 2.42 Å [LaO₆ octahedron, angles 78 to 102°]. La2 has 6 O (2 at 2.39, 2 at 2.40 and 2 at 2.47 Å). O has 4 La at 2.39 to 2.47 Å. The shortest La–La distance is 3.76 Å.", "Formation energy: −3.590 eV per atom, from double hcp La (space group P6_3/mmc) and O₂ molecules.", "Magnetism: no moments.", "r²SCAN had relaxed the crystal to 18.42 Å³ per atom.", "Band gap (HSEsol): 4.84 eV, indirect, from H to Γ. The least direct gap is 5.01 eV, at Γ. On this structure r²SCAN's gap is 3.92 eV, and its least direct gap is 4.09 eV."]}, "run_times": {"this_calculation": ["The learned potential PET-MAD, first guess at the structure, which DFT may not use (40 atoms): 15 s on 4 vCPUs (AMD EPYC).", "r²SCAN single point, 3 runs (40 atoms): from 11 s to 18 s (both of those: 4×4×4 k-mesh) on 16 vCPUs, summing to 41 s.", "r²SCAN single point (40 atoms, 2×2×2 k-mesh): 17 s on 4 vCPUs (Intel Xeon).", "r²SCAN relaxation (40 atoms, 3×3×3 k-mesh, 6 steps): 13 s on 16 vCPUs (AMD EPYC).", "HSEsol relaxation (40 atoms, 2×2×2 k-mesh, 6 steps): 19 min on 16 vCPUs (Intel Xeon).", "r²SCAN single point with band energies, 3 runs (40 atoms, 3×3×3 k-mesh): from 19 s (bands at 14 k-points) to 51 s (bands at 25 k-points) on 16 vCPUs, summing to 1.9 min.", "HSEsol single point with band energies (40 atoms, 2×2×2 k-mesh, bands at 1 k-point): 3.7 min on 16 vCPUs (Intel Xeon).", "Together these used 6.9 vCPU-hours."]}}